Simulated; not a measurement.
{"material": "amorphous Zr₀.₇Tb₀.₃O₁.₁₃N₀.₄₈ on GaN", "family": "amorphous insulators on GaN and silicon carbide", "design": {"channel": "GaN", "host": "Zr", "guest": "Tb", "share": 0.3, "nitrogen": 0.3}, "what": "one cell of amorphous Zr₀.₇Tb₀.₃O₁.₁₃N₀.₄₈", "formula": "Tb12Zr28N20O44", "method": "Quenched from the melt with the learned potential PET-MAD, which also gave the vibrations, and relaxed with its cell in r²SCAN (our DFT code). The gap with vibrations is from one snapshot, so its difference from the gap at rest is noisy. A gap is at Γ. It passes over one filled level for every 20 anions, and up to as many empty ones that are spread over fewer than ten atoms. The optical permittivity is from r²SCAN in VASP.", "check_against_measurements": {"summary": "Barriers for holes were compared with 18 photoemission values from three groups, mostly of simple oxides on GaN. A change of insulator within one group's values was 0.63 eV off, against 1.03 eV for predicting no change, but among the metal oxides alone it was hardly better than predicting no change. Barriers for electrons failed the same check (1.6 eV off, no better than no change), and oxynitrides, the interface's own dipole and the other properties are unchecked.", "properties": {"barrier for holes": {"bar": "missed, with an error in a change of 0.63 eV, where 0.5 was allowed and predicting no change gives 1.03", "least_change_taken_as_resolved": "0.65 eV"}}, "failed": {"barrier for electrons": "an error in a change of 1.63 eV, against a bar of 0.50 and 1.60 for predicting no change"}}, "known_limit": "Against 12 measured cases on GaN and SiC, ten of this method's conduction edges were within about 0.8 eV, as often high as low. MgO's was about 3 eV too low, and that of an oxide of Al and Ti 1.5 eV too high. So a change in the barrier for electrons between insulators was no better than predicting none. Where our DFT code holds a lanthanide's 4f shell in the core, it uses pslibrary's PAW files with an added f projector. That projector was set by agreement with VASP, so a repeat in VASP isn't wholly independent.", "caveats": ["The learned potential treated Tb as Y. DFT has Tb with its 4f shell in the core, so the edges leave out any 4f levels.", "By our own rule, a cell is partly crystallised if its cations' strongest Bragg peak is over half a perfect crystal's. Glassy ones have 0.15 to 0.4 of it, and some lie between.", "The hybrid's gaps of these glasses can miss those of real films by about 2 eV either way. Silica's is 9.9 eV against a measured 8.9 (Afanas'ev and Stesmans, 2000), and MgO's barriers on GaN are 2.3 eV for holes and 0.1 for electrons, against a measured 1.2 and 2.8 (Supardan and colleagues, 2019)."], "quench_ps": 13.8, "partly_crystallised": false, "density_g_cm3": 6.083, "optical_permittivity_zz": 5.199, "gap_ev": {"r2scan": 2.887, "hse06": 3.684, "dielectric_dependent_pbe0": 3.977, "dielectric_dependent_pbe0_with_vibrations": 3.795}, "cations": {"Tb": {"anions_around": 6.583, "median_bond_angstrom": 2.348}, "Zr": {"anions_around": 5.929, "median_bond_angstrom": 2.143}}, "largest_force_left_ev_angstrom": 0.048, "structure_from_learned_potential": {"lattice_angstrom": [[11.446, 0.0, 0.0], [0.0, 11.446, 0.0], [0.0, 0.0, 11.446]], "sites_fractional": [["N", 0.9554, 0.344, 0.8486], ["O", 0.7714, 0.4127, 0.2245], ["Zr", 0.4874, 0.5781, 0.9949], ["O", 0.1957, 0.6402, 0.8423], ["Tb", 0.0386, 0.9195, 0.6116], ["Zr", 0.6517, 0.4013, 0.7996], ["O", 0.3209, 0.7884, 0.7048], ["N", 0.2819, 0.2852, 0.5508], ["Zr", 0.1472, 0.6881, 0.3589], ["O", 0.4725, 0.1806, 0.2334], ["O", 0.0648, 0.5868, 0.6749], ["Zr", 0.6699, 0.8444, 0.1586], ["Zr", 0.3063, 0.8096, 0.1638], ["O", 0.9824, 0.385, 0.3572], ["O", 0.3737, 0.5678, 0.6473], ["Zr", 0.954, 0.4366, 0.6962], ["Tb", 0.1383, 0.0151, 0.9315], ["N", 0.6925, 0.7951, 0.5786], ["Zr", 0.2936, 0.9155, 0.4674], ["O", 0.6447, 0.9434, 0.3767], ["Zr", 0.7935, 0.6614, 0.9538], ["Zr", 0.0207, 0.7058, 0.8132], ["Tb", 0.8362, 0.0437, 0.0302], ["Tb", 0.5013, 0.7095, 0.6838], ["O", 0.4848, 0.8566, 0.2001], ["Zr", 0.4983, 0.7358, 0.3633], ["O", 0.3365, 0.3806, 0.3421], ["O", 0.85, 0.2205, 0.1157], ["Zr", 0.1604, 0.1873, 0.6495], ["O", 0.1326, 0.788, 0.1955], ["N", 0.2669, 0.9826, 0.2969], ["Zr", 0.8001, 0.0272, 0.3935], ["O", 0.0005, 0.4201, 0.0736], ["Tb", 0.4548, 0.0492, 0.1057], ["O", 0.1236, 0.8651, 0.8097], ["N", 0.3296, 0.6588, 0.0604], ["Zr", 0.3563, 0.5283, 0.2537], ["Tb", 0.1034, 0.2794, 0.9714], ["O", 0.4891, 0.4477, 0.8733], ["N", 0.7458, 0.2082, 0.3787], ["O", 0.6183, 0.696, 0.0566], ["Tb", 0.1601, 0.5584, 0.024], ["Tb", 0.4164, 0.4299, 0.5264], ["N", 0.729, 0.2525, 0.8934], ["Zr", 0.6027, 0.1273, 0.8299], ["O", 0.7233, 0.0672, 0.5716], ["N", 0.2074, 0.1818, 0.822], ["Zr", 0.1454, 0.3672, 0.4471], ["N", 0.869, 0.5859, 0.7969], ["O", 0.4677, 0.1491, 0.9392], ["N", 0.6684, 0.7045, 0.303], ["N", 0.0006, 0.6964, 0.9871], ["Zr", 0.1205, 0.0685, 0.2336], ["Zr", 0.8062, 0.7557, 0.4134], ["O", 0.4621, 0.7109, 0.8695], ["O", 0.2486, 0.3997, 0.9651], ["N", 0.4512, 0.8184, 0.5107], ["O", 0.1568, 0.2131, 0.3338], ["O", 0.8227, 0.8901, 0.2519], ["Zr", 0.8824, 0.2607, 0.2856], ["N", 0.3238, 0.7102, 0.3118], ["O", 0.6945, 0.7477, 0.8133], ["N", 0.7103, 0.4933, 0.9715], ["Zr", 0.681, 0.2444, 0.559], ["Tb", 0.3437, 0.182, 0.3825], ["N", 0.7914, 0.3394, 0.6601], ["O", 0.3034, 0.9143, 0.003], ["O", 0.0124, 0.9683, 0.1003], ["O", 0.6217, 0.5432, 0.6773], ["O", 0.5728, 0.9678, 0.7267], ["Zr", 0.7662, 0.6406, 0.6593], ["N", 0.8354, 0.6436, 0.1365], ["Tb", 0.5912, 0.3146, 0.2771], ["Tb", 0.9588, 0.5217, 0.2305], ["O", 0.1911, 0.029, 0.5589], ["Zr", 0.8335, 0.3636, 0.9992], ["N", 0.5566, 0.2572, 0.7181], ["Zr", 0.5647, 0.9566, 0.5379], ["O", 0.198, 0.5454, 0.4707], ["O", 0.9065, 0.8162, 0.717], ["O", 0.4761, 0.5618, 0.3939], ["Zr", 0.9564, 0.7944, 0.1395], ["O", 0.4258, 0.0506, 0.497], ["O", 0.8962, 0.9061, 0.4789], ["Zr", 0.3006, 0.7762, 0.877], ["O", 0.9677, 0.7018, 0.3188], ["O", 0.8459, 0.6134, 0.5066], ["O", 0.773, 0.0374, 0.8335], ["N", 0.1632, 0.7858, 0.5095], ["Zr", 0.7429, 0.8912, 0.732], ["O", 0.6405, 0.008, 0.087], ["N", 0.0532, 0.3279, 0.5935], ["Tb", 0.3682, 0.2947, 0.8518], ["O", 0.1802, 0.1375, 0.0866], ["O", 0.5511, 0.3148, 0.4596], ["Zr", 0.6828, 0.5666, 0.1806], ["O", 0.8051, 0.8468, 0.0251], ["O", 0.1602, 0.541, 0.2291], ["N", 0.5081, 0.4878, 0.1593], ["Zr", 0.8827, 0.1897, 0.7808], ["O", 0.9489, 0.0959, 0.3086], ["O", 0.988, 0.0942, 0.6733], ["Zr", 0.2215, 0.6499, 0.6275], ["O", 0.9756, 0.1208, 0.9216]]}, "structure_after_r2scan": {"lattice_angstrom": [[11.664, 0.011, -0.183], [0.011, 11.581, -0.32], [-0.183, -0.32, 11.016]], "sites_fractional": [["N", 0.9532, 0.3447, 0.8654], ["O", 0.7615, 0.4268, 0.248], ["Zr", 0.4716, 0.5976, 0.9868], ["O", 0.1922, 0.6513, 0.8259], ["Tb", 0.0464, 0.9139, 0.6157], ["Zr", 0.6496, 0.412, 0.7936], ["O", 0.3219, 0.7965, 0.6915], ["N", 0.2912, 0.2966, 0.6046], ["Zr", 0.1535, 0.6829, 0.3458], ["O", 0.4638, 0.173, 0.2161], ["O", 0.0587, 0.5704, 0.6663], ["Zr", 0.6621, 0.8412, 0.1525], ["Zr", 0.3076, 0.8221, 0.1698], ["O", 0.9916, 0.3784, 0.3788], ["O", 0.3663, 0.5742, 0.6421], ["Zr", 0.9529, 0.4272, 0.7027], ["Tb", 0.1261, 0.0234, 0.9289], ["N", 0.7049, 0.7888, 0.5714], ["Zr", 0.2999, 0.9064, 0.4829], ["O", 0.6591, 0.954, 0.3732], ["Zr", 0.7965, 0.6511, 0.947], ["Zr", 0.0154, 0.7029, 0.8004], ["Tb", 0.8338, 0.0313, 0.0526], ["Tb", 0.4994, 0.7139, 0.6782], ["O", 0.4833, 0.8549, 0.1899], ["Zr", 0.5, 0.7222, 0.3596], ["O", 0.3286, 0.376, 0.3735], ["O", 0.7767, 0.2205, 0.1235], ["Zr", 0.1667, 0.1822, 0.6659], ["O", 0.1355, 0.757, 0.1704], ["N", 0.26, 0.966, 0.3044], ["Zr", 0.8088, 0.0384, 0.3899], ["O", 0.9666, 0.3639, 0.1317], ["Tb", 0.4567, 0.0467, 0.0694], ["O", 0.1251, 0.8623, 0.8078], ["N", 0.3235, 0.6846, 0.0341], ["Zr", 0.3564, 0.5116, 0.2709], ["Tb", 0.1121, 0.2936, 0.9973], ["O", 0.4851, 0.4634, 0.8606], ["N", 0.7614, 0.2134, 0.3749], ["O", 0.6214, 0.6909, 0.0456], ["Tb", 0.1635, 0.5853, 0.0263], ["Tb", 0.4429, 0.4206, 0.5543], ["N", 0.7328, 0.2575, 0.8673], ["Zr", 0.6111, 0.1392, 0.8009], ["O", 0.727, 0.0928, 0.5812], ["N", 0.2078, 0.1852, 0.8471], ["Zr", 0.1531, 0.3589, 0.4678], ["N", 0.8632, 0.5891, 0.7754], ["O", 0.4818, 0.1601, 0.9151], ["N", 0.6651, 0.714, 0.2933], ["N", 0.9892, 0.686, 0.9746], ["Zr", 0.1223, 0.0634, 0.2415], ["Zr", 0.8011, 0.7727, 0.4113], ["O", 0.4621, 0.733, 0.8675], ["O", 0.2465, 0.4172, 0.9657], ["N", 0.4641, 0.8249, 0.505], ["O", 0.168, 0.2021, 0.3624], ["O", 0.8228, 0.8961, 0.241], ["Zr", 0.8953, 0.268, 0.2732], ["N", 0.3281, 0.7051, 0.3051], ["O", 0.6866, 0.7245, 0.8008], ["N", 0.7144, 0.4859, 0.9716], ["Zr", 0.6892, 0.2612, 0.544], ["Tb", 0.3633, 0.1804, 0.3842], ["N", 0.781, 0.3905, 0.6399], ["O", 0.2982, 0.9297, 0.0035], ["O", 0.02, 0.9545, 0.1022], ["O", 0.5998, 0.5386, 0.655], ["O", 0.5878, 0.9625, 0.7227], ["Zr", 0.7543, 0.6098, 0.6304], ["N", 0.8407, 0.6337, 0.1404], ["Tb", 0.6176, 0.2812, 0.2472], ["Tb", 0.9265, 0.5328, 0.2927], ["O", 0.1989, 0.0235, 0.5735], ["Zr", 0.8254, 0.3528, 0.0064], ["N", 0.5586, 0.2741, 0.6959], ["Zr", 0.5751, 0.9613, 0.5339], ["O", 0.1765, 0.5446, 0.4617], ["O", 0.9108, 0.8274, 0.7242], ["O", 0.4753, 0.5615, 0.4133], ["Zr", 0.9572, 0.7842, 0.1391], ["O", 0.434, 0.051, 0.504], ["O", 0.9001, 0.9236, 0.4811], ["Zr", 0.2969, 0.7898, 0.8718], ["O", 0.9767, 0.7213, 0.3233], ["O", 0.8352, 0.6097, 0.4649], ["O", 0.7803, 0.0344, 0.8443], ["N", 0.1676, 0.7824, 0.5072], ["Zr", 0.7461, 0.8721, 0.7503], ["O", 0.638, 0.0004, 0.0822], ["N", 0.0494, 0.305, 0.6063], ["Tb", 0.3639, 0.3068, 0.8371], ["O", 0.1763, 0.1411, 0.1038], ["O", 0.5498, 0.2982, 0.433], ["Zr", 0.6771, 0.5632, 0.1721], ["O", 0.8012, 0.8357, 0.0115], ["O", 0.1788, 0.529, 0.2197], ["N", 0.497, 0.5067, 0.1564], ["Zr", 0.8942, 0.1745, 0.8012], ["O", 0.9464, 0.102, 0.2834], ["O", 0.0146, 0.0768, 0.7198], ["Zr", 0.2163, 0.6453, 0.6258], ["O", 0.9653, 0.1368, 0.9608]]}, "run_times": ["r²SCAN and HSE06 on the channel's crystal in our DFT code (4 atoms): 11 s on 16 vCPUs (Intel Xeon).", "melt, quench and vibrations of the glass with PET-MAD, 6 runs (104 atoms): 950 to 2,452 s each on 4 vCPUs (AMD EPYC, Intel Xeon).", "r²SCAN relaxation of the glass in our DFT code, 6 runs (104 atoms): 318 to 1,176 s each on 16 vCPUs (Intel Xeon).", "levels of the glass in our DFT code, once with HSE06 and twice with dielectric-dependent PBE0, 6 runs (104 atoms): 382 to 788 s each on 16 vCPUs (Intel Xeon).", "melt and quench of the insulator on the channel with PET-MAD, 10 runs (280 atoms): 781 to 2,419 s each on 16 vCPUs (AMD EPYC, Intel Xeon).", "r²SCAN relaxation of the stack in our DFT code, 10 runs (370 atoms): 454 to 1,360 s each on 16 vCPUs (Intel Xeon)."]}